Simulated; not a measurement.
{"material": "amorphous SiO₂/largely crystalline HfO₂ with an oxide layer of Po, at 10.9×10¹⁴ cations/cm²", "family": "thinner and thicker dipole layers between amorphous silica and largely crystalline hafnia", "design": {"dopant": "Po", "codopant": null, "share": 50, "cations": 12}, "added_cations_1e14_per_cm2": {"Po": 10.88}, "method": "Learned potentials made this structure. NEP89 quenched the two films, and PET-MAD relaxed them, and then, with every mass set to 25 u, melted the middle of the stack at 5000 K, held it at 3200 K for 4.5 ps, cooled it to 1400 K in 9 ps and then to 100 K, and relaxed it. r²SCAN at 500 eV (PAW, Γ point, dipole correction) then relaxed it for up to 12 steps, towards 0.12 eV/Å. Atoms tagged 0 stayed where the potentials put them, and those tagged 2 moved as one body. The undoped stacks' and crystalline oxides' values were calculated beforehand in the DFT code, with the same PAW files. A threshold shift is the vacuum step of a blank, which is the same stack with a layer of HfO₂, less this stack's. The blank's layer has as many cations as this one. What HSE06 adds to the blank is taken from a blank with eight. No cell was tested for whether bonds still join the silica to the hafnia.", "check_against_measurements": "At this dose the method failed its check. With La, Al and Y, mean shifts from the blank were 0.37 V off, where predicting no shift gives 0.29, though the three came out in the measured order. From the stack with no layer, which wasn't the check's zero, they were 0.20 V off. The measured values were interpolated or scaled from other doses, and the other elements and quantities are unchecked at this one. No measured shift was compared for Po.", "limits": "There is no silicon channel, gate metal or fixed charge, and the layer was put at the interface by hand. The potentials have no explicit long-range electrostatics. PET-MAD's energies favour large dipoles more than r²SCAN's do, so it probably exaggerates differences between layers. The slab's free faces can set its gap. The melt's height is fixed by an assumed volume for each oxide, which the added thickness mostly repeats.", "note": "This is one small glass. Its step scatters from glass to glass by 0.6 to 1.2 V, depending on the layer, so only the mean of many is a prediction. A state's shares are as the DFT code divides it among the atoms, and another division would give other shares.", "zero_of_the_shifts": "The blank only adds HfO₂ to HfO₂, which should shift nothing, yet its vacuum step lies 0.41 ± 0.05 V from that of the stack with no layer, for an unknown cause. So the zero of these shifts is unsure by about that much, and those from the blank were mostly more negative than the measured ones.", "threshold_shift_of_all_cells_V": {"mean": -0.994, "standard_error": 0.062, "cells": 125, "mean_from_the_stack_with_no_layer": -0.578}, "r2SCAN": {"vacuum_step_hafnia_less_silica_eV": -0.441, "slab_gap_eV": 2.666, "highest_filled_state_shares": {"O": 0.95, "Si": 0.0, "Hf": 0.05, "Po": 0.0}, "lowest_empty_state_shares": {"O": 0.48, "Si": 0.02, "Hf": 0.01, "Po": 0.48}, "threshold_shift_V": -1.364, "largest_force_left_eV_per_angstrom": 1.459, "dopants": {"Po": {"effective_coordination_number": 3.89, "oxygen_bond_angstrom": 2.115, "share_of_its_oxygens_on_Si": 0.33, "share_of_its_oxygens_on_Hf": 0.49}}, "Si_O_Si_bridges": 41, "oxygens_on_one_Si": 14, "O_O_bonds": 0}, "structure_from_the_learned_potentials": {"cell_angstrom": [10.5, 10.5, 31.0], "elements": "O O Si O O O O Si O O O Si O O O Si O Si Si O O O O O O O Si O Si Si O O O Si O O Si O Si O Si O O O O Si O O Si O Si O O O O Si O O Si O O Si Si O O Si Si O Si Si O O O O Hf O O O O O O O O O Hf Hf O Hf Hf O O Hf O Hf O O O Hf O Hf Hf O O O O O O Hf Hf O O O Hf Hf O O Hf O Hf O O Hf O O O Hf O O O O Hf Hf O Hf O O O Hf O O O O Hf Hf O O O O Po O Po O Po Po Po O O O Po Po O Po O O O O O O Po O Po O O Po O O O O Po O", "tags": "100010011000011001001011001001101010111110011001111100111000010011110011221211122212221211122112112121212221221112121211222212211112221121112121111111111111111111111111111111111111", "positions_angstrom": [[6.427, 9.083, 9.861], [10.329, 9.98, 5.435], [3.38, 1.358, 6.138], [6.757, 5.049, 8.332], [0.823, 9.308, 9.845], [6.169, 8.656, 5.635], [4.841, 9.188, 7.817], [3.807, 9.038, 11.972], [2.245, 8.533, 12.004], [3.032, 5.545, 5.21], [8.821, 7.913, 5.511], [7.364, 7.682, 6.178], [7.902, 3.769, 6.363], [7.759, 8.427, 13.023], [3.123, 1.859, 10.285], [0.332, 0.782, 6.253], [10.494, 8.426, 7.543], [4.212, 2.071, 9.098], [10.331, 9.633, 8.632], [9.469, 2.91, 8.359], [5.071, 6.016, 15.054], [4.723, 3.605, 8.959], [5.462, 5.601, 10.621], [5.343, 0.915, 9.388], [10.488, 4.592, 6.655], [1.016, 7.548, 5.244], [10.26, 3.537, 9.632], [3.54, 8.05, 5.872], [9.413, 3.357, 6.798], [2.131, 4.292, 13.091], [0.98, 5.202, 12.365], [0.295, 0.471, 7.857], [0.487, 2.269, 10.298], [10.304, 8.426, 5.913], [3.622, 4.826, 12.796], [1.853, 0.997, 5.817], [0.994, 9.354, 11.442], [3.439, 1.345, 19.408], [1.767, 1.807, 11.142], [9.455, 4.358, 10.767], [3.749, 5.865, 16.002], [9.912, 2.078, 5.931], [6.963, 6.157, 5.874], [6.699, 3.268, 10.615], [0.876, 4.611, 9.123], [3.625, 4.202, 5.976], [1.872, 6.428, 7.375], [4.92, 1.998, 14.358], [7.767, 8.477, 9.246], [3.952, 9.416, 10.377], [5.994, 4.388, 9.67], [9.103, 6.244, 12.594], [3.558, 1.579, 7.745], [3.666, 2.724, 5.286], [2.033, 2.805, 12.377], [5.096, 9.785, 9.313], [4.669, 7.732, 12.36], [4.324, 0.111, 5.671], [2.386, 6.914, 5.891], [5.187, 4.408, 6.343], [7.48, 7.823, 7.778], [8.838, 7.766, 12.012], [4.714, 9.126, 6.216], [2.556, 3.998, 7.199], [9.948, 6.003, 16.306], [9.884, 4.847, 12.255], [3.341, 2.953, 17.258], [1.296, 0.414, 11.83], [6.7, 4.818, 6.72], [1.29, 4.928, 7.611], [2.632, 8.842, 14.678], [8.792, 9.727, 9.073], [6.304, 5.756, 25.726], [1.054, 8.51, 23.965], [8.91, 1.834, 17.542], [1.046, 5.783, 23.774], [9.697, 4.557, 22.145], [5.774, 10.094, 19.45], [9.088, 8.449, 15.799], [4.558, 8.512, 23.954], [4.556, 0.537, 23.769], [6.304, 0.506, 25.721], [6.49, 6.979, 21.425], [2.802, 5.758, 25.72], [9.807, 9.63, 24.263], [8.052, 1.793, 25.358], [1.965, 7.213, 21.08], [8.053, 7.042, 25.356], [0.919, 5.517, 21.448], [3.309, 1.805, 21.878], [10.177, 8.691, 12.111], [4.554, 1.795, 25.352], [4.553, 3.261, 23.963], [4.084, 0.147, 21.155], [6.549, 4.468, 22.157], [9.804, 8.195, 25.79], [4.25, 10.285, 12.901], [8.249, 6.077, 21.716], [6.302, 8.198, 25.778], [6.056, 0.527, 17.685], [4.554, 7.047, 25.347], [5.473, 10.13, 15.911], [6.302, 2.947, 25.787], [8.466, 7.771, 19.011], [1.05, 3.258, 23.963], [9.801, 5.753, 25.726], [8.06, 8.507, 23.965], [6.949, 3.256, 20.39], [9.799, 4.377, 24.256], [9.8, 2.945, 25.783], [7.104, 2.235, 18.576], [1.087, 3.424, 20.759], [0.906, 8.972, 21.27], [2.8, 4.378, 24.256], [9.831, 9.904, 22.13], [2.807, 8.197, 25.777], [3.125, 3.137, 20.499], [9.807, 0.505, 25.735], [1.955, 0.245, 18.493], [2.924, 4.773, 21.961], [2.801, 2.946, 25.783], [2.807, 9.63, 24.252], [8.059, 0.531, 23.778], [4.555, 5.782, 23.77], [1.011, 5.831, 19.226], [1.052, 1.794, 25.355], [2.808, 0.506, 25.72], [0.529, 8.874, 19.292], [1.596, 3.851, 14.562], [4.814, 2.189, 17.148], [2.646, 7.389, 19.093], [6.304, 4.379, 24.257], [8.05, 3.254, 23.963], [1.051, 7.044, 25.354], [2.776, 3.783, 18.518], [0.963, 0.611, 20.442], [8.051, 5.782, 23.774], [9.617, 9.003, 17.816], [9.769, 3.414, 18.532], [5.898, 9.642, 22.093], [1.049, 0.535, 23.774], [3.217, 9.962, 17.182], [6.31, 9.63, 24.252], [4.892, 5.695, 21.574], [6.794, 7.771, 16.853], [8.392, 7.557, 10.448], [0.989, 8.194, 17.051], [3.771, 4.182, 16.2], [7.985, 6.592, 15.685], [2.357, 6.143, 15.184], [1.009, 7.678, 15.128], [9.524, 0.348, 14.432], [5.751, 2.106, 12.267], [5.994, 3.271, 15.499], [3.583, 0.068, 15.246], [4.226, 6.648, 19.976], [2.181, 1.895, 16.878], [9.797, 2.906, 16.026], [7.676, 10.157, 14.381], [0.573, 4.605, 17.592], [9.976, 7.103, 21.566], [5.376, 5.899, 12.724], [8.673, 1.961, 20.733], [5.008, 4.005, 20.272], [7.994, 10.386, 17.758], [7.344, 0.97, 12.757], [6.093, 1.525, 21.162], [6.44, 3.752, 13.354], [0.178, 2.281, 14.355], [2.681, 9.62, 22.173], [7.324, 10.408, 20.912], [7.428, 5.296, 17.254], [9.516, 3.649, 13.302], [10.5, 1.822, 21.723], [7.317, 1.667, 15.999], [2.973, 9.319, 19.695], [3.624, 6.641, 17.397], [7.828, 5.097, 19.937], [6.762, 6.696, 18.69], [10.439, 0.458, 17.742]]}, "structure_after_r2SCAN": {"cell_angstrom": [10.5, 10.5, 31.0], "elements": "O O Si O O O O Si O O O Si O O O Si O Si Si O O O O O O O Si O Si Si O O O Si O O Si O Si O Si O O O O Si O O Si O Si O O O O Si O O Si O O Si Si O O Si Si O Si Si O O O O Hf O O O O O O O O O Hf Hf O Hf Hf O O Hf O Hf O O O Hf O Hf Hf O O O O O O Hf Hf O O O Hf Hf O O Hf O Hf O O Hf O O O Hf O O O O Hf Hf O Hf O O O Hf O O O O Hf Hf O O O O Po O Po O Po Po Po O O O Po Po O Po O O O O O O Po O Po O O Po O O O O Po O", "tags": "100010011000011001001011001001101010111110011001111100111000010011110011221211122212221211122112112121212221221112121211222212211112221121112121111111111111111111111111111111111111", "positions_angstrom": [[6.428, 9.089, 9.865], [10.329, 9.98, 5.435], [3.38, 1.358, 6.138], [6.757, 5.049, 8.332], [0.811, 9.321, 9.853], [6.169, 8.656, 5.635], [4.841, 9.188, 7.817], [3.782, 9.069, 11.893], [2.229, 8.548, 11.987], [3.032, 5.545, 5.21], [8.821, 7.913, 5.511], [7.364, 7.682, 6.178], [7.902, 3.769, 6.363], [7.747, 8.412, 12.998], [3.128, 1.885, 10.279], [0.332, 0.782, 6.253], [10.494, 8.426, 7.543], [4.215, 2.074, 9.091], [10.331, 9.633, 8.632], [9.469, 2.91, 8.359], [5.196, 6.174, 14.853], [4.723, 3.605, 8.959], [5.394, 5.69, 10.51], [5.351, 0.923, 9.385], [10.488, 4.592, 6.655], [1.016, 7.548, 5.244], [10.249, 3.556, 9.626], [3.54, 8.05, 5.872], [9.413, 3.357, 6.798], [2.148, 4.387, 12.993], [1.013, 5.189, 12.128], [0.295, 0.471, 7.857], [0.502, 2.337, 10.353], [10.304, 8.426, 5.913], [3.661, 4.889, 12.678], [1.853, 0.997, 5.817], [0.981, 9.4, 11.449], [3.395, 1.341, 19.156], [1.791, 1.858, 11.169], [9.398, 4.389, 10.711], [3.801, 6.058, 15.703], [9.912, 2.078, 5.931], [6.963, 6.157, 5.874], [6.731, 3.394, 10.598], [0.876, 4.618, 9.118], [3.625, 4.202, 5.976], [1.872, 6.428, 7.375], [4.898, 2.19, 14.214], [7.767, 8.486, 9.237], [3.914, 9.412, 10.298], [5.963, 4.45, 9.637], [9.166, 6.272, 12.564], [3.558, 1.579, 7.745], [3.666, 2.724, 5.286], [2.129, 2.82, 12.421], [5.107, 9.794, 9.294], [4.673, 7.817, 12.35], [4.324, 0.111, 5.671], [2.386, 6.914, 5.891], [5.187, 4.408, 6.343], [7.48, 7.823, 7.778], [8.841, 7.783, 11.99], [4.714, 9.126, 6.216], [2.556, 3.998, 7.199], [9.778, 6.201, 16.349], [9.906, 4.856, 12.184], [3.269, 3.099, 16.808], [1.318, 0.451, 11.821], [6.7, 4.818, 6.72], [1.29, 4.928, 7.611], [1.953, 9.638, 14.562], [8.788, 9.739, 9.062], [6.174, 5.751, 25.385], [0.923, 8.505, 23.625], [8.863, 1.872, 17.585], [0.915, 5.777, 23.433], [9.542, 4.543, 21.766], [5.698, 10.161, 19.253], [9.148, 8.606, 15.618], [4.427, 8.507, 23.613], [4.426, 0.532, 23.428], [6.174, 0.501, 25.381], [6.383, 6.995, 21.043], [2.671, 5.752, 25.379], [9.676, 9.625, 23.922], [7.922, 1.788, 25.018], [1.9, 7.22, 20.845], [7.922, 7.037, 25.015], [0.818, 5.519, 21.173], [3.261, 1.906, 21.59], [10.158, 8.749, 12.122], [4.423, 1.79, 25.012], [4.422, 3.255, 23.622], [4.082, 0.23, 21.003], [6.421, 4.504, 21.82], [9.673, 8.19, 25.45], [4.203, 10.352, 12.76], [8.153, 6.118, 21.42], [6.171, 8.192, 25.437], [5.87, 0.597, 17.446], [4.423, 7.042, 25.006], [5.634, 10.294, 15.537], [6.171, 2.942, 25.446], [8.319, 7.827, 18.836], [0.919, 3.252, 23.622], [9.67, 5.748, 25.385], [7.929, 8.502, 23.625], [6.802, 3.288, 20.114], [9.668, 4.372, 23.915], [9.67, 2.94, 25.443], [6.885, 2.311, 18.307], [0.987, 3.399, 20.474], [0.804, 8.951, 21.058], [2.67, 4.373, 23.915], [9.676, 9.923, 21.774], [2.677, 8.191, 25.436], [3.006, 3.148, 20.156], [9.677, 0.499, 25.394], [2.002, 0.182, 18.265], [2.821, 4.773, 21.616], [2.671, 2.941, 25.442], [2.676, 9.624, 23.911], [7.929, 0.526, 23.437], [4.424, 5.777, 23.43], [0.969, 5.83, 18.985], [0.922, 1.788, 25.014], [2.678, 0.5, 25.379], [0.388, 8.816, 19.112], [1.541, 4.148, 14.465], [4.74, 2.342, 16.86], [2.531, 7.36, 18.827], [6.173, 4.373, 23.916], [7.92, 3.248, 23.622], [0.92, 7.039, 25.014], [2.596, 3.716, 18.122], [1.004, 0.569, 20.174], [7.921, 5.776, 23.433], [9.527, 9.066, 17.666], [9.632, 3.599, 18.399], [5.829, 9.636, 21.789], [0.919, 0.53, 23.433], [3.546, 10.248, 16.973], [6.18, 9.624, 23.911], [4.762, 5.7, 21.283], [6.811, 7.927, 16.631], [8.404, 7.562, 10.427], [1.102, 8.308, 16.924], [3.766, 4.382, 15.891], [7.919, 6.722, 15.521], [2.602, 6.604, 14.746], [0.962, 7.867, 14.979], [9.539, 0.59, 14.217], [5.825, 2.241, 12.185], [6.082, 3.369, 15.416], [3.65, 0.341, 14.953], [4.135, 6.609, 19.659], [2.225, 2.002, 16.225], [9.81, 2.931, 15.987], [7.729, 10.273, 14.31], [0.404, 4.659, 17.351], [9.896, 7.114, 21.324], [5.378, 5.972, 12.584], [8.711, 1.84, 20.059], [4.896, 3.998, 19.93], [7.925, 10.451, 17.662], [7.292, 0.966, 12.64], [6.156, 1.579, 21.007], [6.558, 3.835, 13.311], [0.284, 2.339, 14.366], [2.625, 9.644, 21.833], [7.28, 10.407, 20.645], [7.225, 5.371, 16.941], [9.582, 3.668, 13.233], [10.378, 1.8, 21.365], [7.362, 1.762, 15.85], [2.939, 9.264, 19.329], [3.585, 6.733, 17.13], [7.669, 5.15, 19.604], [6.63, 6.769, 18.505], [10.44, 0.494, 17.564]]}, "run_times": ["melt and quench of 2 cells with the learned potential PET-MAD, 64 runs (180 atoms): 2,282 to 5,614 s each on 4 vCPUs (AMD EPYC, Intel Xeon).", "r²SCAN relaxation, 125 runs (180 atoms): 620 to 2,383 s each on 16 vCPUs (AMD EPYC, Intel Xeon).", "HSE06 single point, 4 runs (180 atoms): 995 to 1,113 s each on 16 vCPUs (AMD EPYC)."]}